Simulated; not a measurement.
{"property": "adsorption energy", "adsorbate": "EtCOOH", "adsorbate_name": "propionic acid", "adsorbate_formula": "C3H6O2", "surface": "a free monolayer of MoS₂", "series": ["Adsorption of the carboxylic acids, RCOOH, on a free monolayer of MoS₂, changing the group R", "Adsorption of ethyl compounds, EtX, on a free monolayer of MoS₂, changing the head group X"], "definition": "The energy of the slab with one adsorbate, less those of the relaxed clean slab and the free adsorbate, so that a negative one means binding. It has no zero-point, thermal or spin–orbit term.", "method": "Plane-wave PAW DFT, with a dipole correction and Gaussian smearing of 0.01 eV, extrapolated to none. r²SCAN+rVV10 relaxed the slabs at a cutoff of 570 eV with a shifted 2×2 mesh. rev-vdW-DF2, RPBE-D3, HSE06-D3 and ωB97M-V are self-consistent single points on those structures, at 510 eV (570 for ωB97M-V). D3 is the dftd3 library's, with zero damping for RPBE and Becke–Johnson damping for HSE06. The free adsorbate is in a box, at Γ, relaxed from a conformer that the learned potential OrbMol chose. The DFT code's cutoffs are the middle of a smooth edge, and its single points have its search for lower electronic states. The slab's runs have no spin, and that with the adsorbate was tested for a magnetic state.", "slab": "The sheet has the bulk crystal's lattice, and one atom is held so that it can't drift. Its cell has 32 S and 16 Mo, and one adsorbate on one side, which is 0.72 per nm².", "search": "The learned potential PET-MAD with D3 and another learned potential proposed poses from 240 starts and 48 further moves. DFT took a few steps in 10 trials, and went on to relax 4. The search was for the whole molecule, and didn't look for its reactions, whose products may lie much lower. Starts were put in contact, so a barrier may lie between the gas and a structure here.", "known_errors": "Against 9 measured energies of hydrocarbons, N₂ and CO on graphite or graphene, r²SCAN+rVV10 passed our check. It missed them by 0.01 eV on average (3% of their mean), and changes between like cases by 0.02 eV (7%). The other methods' errors in the energies were 6% in rev-vdW-DF2 and 6% in RPBE-D3. No other layered crystal was checked, so this case counts as unchecked. In 76 adsorptions of molecules on silicon and, less often, its oxide and nitride, mostly weak ones, the mean differences from our values corrected to CCSD(T) were 8% (0.05 eV) for r²SCAN+rVV10, 10% for rev-vdW-DF2, 12% for ωB97M-V, 15% for RPBE-D3 and 17% for HSE06-D3. In 70 random cases, two searches that were at least as thorough as this one differed by over 0.05 eV in five (by up to 1.2 eV, or about 50%), and in a sixth only one of them found a minimum with the molecule whole. So a lower structure is missed in a few per cent or more. In 25 cases, 1.3 to 2 times the area moved the energy by 0.02 eV on average (1%), and 0.19 at most. In 27 cases on nine crystalline faces, a slab half as thick again moved it by 0.01 eV on average (1%) and 0.08 at most, but on rutile TiO₂(110) the thickness moved it by up to 0.3 eV (12%).", "adsorption_energy_eV": {"r²SCAN+rVV10": -0.38, "rev-vdW-DF2": -0.36, "RPBE-D3": -0.39, "HSE06-D3": -0.48, "ωB97M-V": -0.45}, "agreement": "The 5 functionals agree on the sign. They span 0.12 eV, or 32% of r²SCAN+rVV10's value.", "in_r²SCAN+rVV10": {"geometry": {"about": "A bond here is a distance within 0.4 Å of the sum of two covalent radii, or 0.3 Å with H.", "binding": "No atom of it is within bonding distance of the surface, and it has no ordinary hydrogen bond.", "pair_that_comes_nearest_to_a_bond_ang": {"adsorbate H to surface S": 2.96}, "height_of_its_lowest_O_over_the_outermost_S_ang": 2.91, "largest_move_in_the_slab_but_for_H_ang": {"S": 0.01}, "shortest_distance_to_its_periodic_images_ang": 7.5}, "parts_of_the_energy_eV": {"straining_the_slab": 0.0, "straining_the_adsorbate": 0.0, "joining_the_two_in_those_shapes": -0.38}, "rVV10's_term_within_the_whole_eV": -0.27, "bader_charges_e": {"net_on_the_adsorbate's_atoms": -0.01}, "dipole_of_the_free_adsorbate_debye": 1.65, "shift_of_the_vacuum_level_on_adsorption_eV": -0.1, "other_relaxed_structures": [{"binding": "No atom of it is within bonding distance of the surface. It donates 1 hydrogen bond.", "energy_from_the_same_zero_eV": -0.33}], "structure": {"about": "In Å, from the slab's nearest atom, with z along the outward normal.", "cell_ang": [[12.693, 0.0, 0.0], [-6.346, 10.992, 0.0], [0.0, 0.0, 24.0]], "adsorbate": ["C 0.75 -0.91 3.51", "C 0.94 0.59 3.37", "C -0.35 1.32 3.12", "O -1.43 0.81 2.92", "O -0.16 2.66 3.12", "H 1.72 -1.41 3.64", "H 0.12 -1.15 4.37", "H 0.27 -1.33 2.63", "H 1.41 1.03 4.26", "H 1.61 0.83 2.54", "H -1.02 3.05 2.91"], "nearest_atoms_of_the_slab": ["S 0.00 0.00 0.00", "S -1.59 2.75 0.01", "S 3.17 0.00 0.01", "S 1.59 2.75 0.01", "S 1.58 -2.75 0.01", "S -3.17 0.00 0.01", "S -1.59 -2.75 0.01", "S 0.00 5.49 0.01", "Mo 1.59 0.92 -1.55", "Mo 0.00 -1.83 -1.55"]}}, "orbital_levels_from_the_vacuum_eV": {"about": "A thin slab's edges differ from a thick crystal's, and may be those of either face. An empty level within 1.2 eV of the vacuum is left out.", "r²SCAN+rVV10": {"clean_slab_over_the_whole_zone": {"highest_filled": -6.16, "lowest_empty": -4.4}, "free_adsorbate": {"highest_filled": -6.78}, "clean_slab_on_the_mesh": {"highest_filled": -6.19, "lowest_empty": -4.34}, "with_the_adsorbate_on_the_mesh": {"highest_filled": -6.08, "lowest_empty": -4.24, "shares_of_those_on_the_adsorbate": [0.01, 0.0]}}, "HSE06": {"clean_slab_over_the_whole_zone": {"highest_filled": -6.38, "lowest_empty": -4.23}, "free_adsorbate": {"highest_filled": -7.75}, "clean_slab_on_the_mesh": {"highest_filled": -6.44, "lowest_empty": -4.16}, "with_the_adsorbate_on_the_mesh": {"highest_filled": -6.35, "lowest_empty": -4.07, "shares_of_those_on_the_adsorbate": [0.0, 0.0]}}}, "runs_below": "They are those on the slab with its adsorbate, and any that ran out of memory. The references' had like inputs, and are left out with their warnings. The first steps were stopped after six on purpose, which the DFT code can call a failure.", "run_times": ["relaxations with a learned potential, and not DFT (59 atoms): 27 s on one shared H100.", "search for poses with the learned potential PET-MAD-S 1.6.0 and D3 (59 atoms): 770 s on 16 vCPUs (AMD EPYC).", "r²SCAN+rVV10 first steps from several poses in the DFT code, 3 runs (59 atoms): 509 to 1,561 s each on 8 vCPUs (AMD EPYC, Intel Xeon).", "r²SCAN+rVV10 relaxation, 4 runs (59 atoms): 49 to 1,048 s each on 8 vCPUs (AMD EPYC, Intel Xeon).", "r²SCAN+rVV10 single point, 3 runs (59 atoms): 504 to 917 s each on 8 vCPUs (AMD EPYC).", "rev-vdW-DF2 and RPBE single points (59 atoms): 58 s on 8 vCPUs (AMD EPYC).", "HSE06 single point (59 atoms): 766 s on 8 vCPUs (AMD EPYC).", "run in the DFT code that needed more memory: 985 s on 8 vCPUs (AMD EPYC).", "ωB97M-V single point (59 atoms): 3,061 s on 16 vCPUs (Intel Xeon)."]}